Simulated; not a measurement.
{"property": "capture of carriers at a defect's level", "host": "crystalline InGaZnO₄, with Ga and Zn ordered in rows", "formula": "InGaZnO4", "space_group": "P2/m", "defect": "an interstitial O", "symbol": "O_i", "level": "(+1/0)", "series": ["Capture at the levels of O_i in crystalline InGaZnO₄, with Ga and Zn ordered in rows", "Capture at the (+1/0) level of O_i in crystalline InGaZnO₄, with Ga and Zn ordered in rows, alone and with a neighbouring defect", "Capture at the (+1/0) level of interstitials in crystalline InGaZnO₄, with Ga and Zn ordered in rows", "Capture at the (+1/0) level of interstitial O, in several hosts"], "method": "Every value is calculated by DFT, and not measured, in our plane-wave PAW DFT code. Each is under its method's name: the screened hybrid HSE06; DD-r²SCAN, which is r²SCAN with a share of 1/ε∞ = 0.247 of unscreened exact exchange; the middle-range hybrid HISS; or plain r²SCAN, whose gap is too narrow. The cell has 168 sites, on r²SCAN's lattice, with one mean-value k-point and smooth cutoffs centred on 510 eV (HSE06 and HISS) and 540 eV (DD-r²SCAN and r²SCAN). Each charge's start came from a search of many sites, shapes and spins in r²SCAN and HSE06, on an earlier build, or from further HSE06 relaxations that bettered it. HSE06 relaxed those starts. To find two states that a downhill path joins, one charge's structure is then given the other charge and relaxed. Each method relaxed both states at those spins, and followed each along the line through the minima, with closed shells kept unpolarised. Lower electronic states were searched for at both minima's structures, and not at the other points. The points take a looser SCF tolerance than the default, which moved a test's energy by under 0.2 meV. Where the carrier leaves its orbital on the defect, the difference of the two curves is extended as a straight line. Levels have Kumagai and Oba's correction (Phys. Rev. B 89, 195205), and count from that method's own band edges. The ions beyond the cell are added, as a second vibration that a point charge displaces, to the relaxation energies, Huang–Rhys factors, light, barriers and cross-sections. Cross-sections follow Alkauskas, Yan and Van de Walle (Phys. Rev. B 90, 075202), on each method's anharmonic curves. All take HSE06's electron–phonon coupling with the bands within 26 meV of the edge, uncorrected for the cell's charge, and a point charge's Sommerfeld factor at HSE06's harmonic mean mass. That analysis is by our own code. There is no spin–orbit coupling, dispersion term, vibrational entropy or narrowing of the gap by vibrations.", "lab_check": {"result": "This kind missed most of the marks that were set before it was compared with measurements. Only its levels passed. The figures are HSE06's, mostly for Si, Ge and GaN, and no gate oxide or silicon nitride was checked.", "levels": "Passed in HSE06 and DD-r²SCAN, and missed in the other two. 55 of 57 were found, and missed by 0.13 eV on average (10% of the gap), and by up to 0.67. DD-r²SCAN's missed by 0.13, HISS's by 0.18 and r²SCAN's by 0.28. Differences within a host missed by 0.14 eV, which is 90% of their mean size, though those over 0.2 eV had the right sign in 93% of pairs. The only three in oxides (Ga₂O₃ and ZnO) were all about 0.4 eV too shallow (34 to 71% of their depth). HSE06's gaps of GaN and AlN are 8% too narrow, and the other hybrids' 5 to 16% too wide. Oxides' gaps may be further off.", "relaxation_energies": "Missed. 20 were too large by 0.17 eV on average (53% of the measured mean), as an offset and not a factor, and the other hybrids' were larger still. In GaN about 0.07 eV of that comes from how the measured ones are defined. Changes within a host were good to 28%, and those over 0.1 eV had the right sign in 96% of pairs. Ten phonon energies were 37% too low, largely as they leave out the ions beyond the cell.", "light": "Missed. All 16 energies were too low, by 0.45 eV on average (17%; DD-r²SCAN's missed by 12% and HISS's by 11%) and by up to 1.3 in ZnO, though changes over 0.2 eV within a host all had the right sign. Ten widths in GaN were within 11% on average, but their order was unreliable.", "cross_sections": "Missed badly. 30 of 44 got a value. The 16 that release under three times their relaxation energy were off by a median factor of 10, and by up to 10⁵. The other 14 were off by a median factor of about 6,000, and by up to 10¹⁰ or more, nearly all too low, as were all 7 at attractive centres.", "barriers": "Missed. The cross-sections' own had a value for only 11, which missed by 0.02 eV on average, or as much as their size. Of the 16 classical barriers on the curves, 8 were under 0.1 eV, and the rest were 0.12 to 2.3 eV. So a high barrier or a small cross-section here doesn't show that the real capture is slow."}, "known_error": "A random sample, of 69 levels of 25 defects, was repeated in HSE06 in a cell about twice as large, at one k-point. In gaps over 2 eV the levels moved by 0.3% of the gap on average, the relaxation energies by 1.5% of their mean and the barriers by 5% of theirs. In narrower gaps those were 1.3%, 7% and 27%, the last mostly in a few cases. Cross-sections typically moved under twofold, but at worst by over 10⁵ (in Ge). By the later, fuller set of those repeats, about one in nine distances between the minima, and one in seven Huang–Rhys factors, moved by 10% or more. Searching 26 crossings in all coordinates changed their barriers by about 20% of their mean, and lowered 5 by over 0.1 eV. In a small cell, VASP's HSE06 repeated 172 sums of the two relaxation energies to 0.3% of their mean in the wider gaps, and to 0.5% in the narrower. In one more it ended in another electronic state, and was 55% higher. A barrier that rests on an extended curve is rough. Searching 61 defects again, with three times the random moves, found a lower state at 7 of their 183 stable charges (4%).", "definitions": "Q is the mass-weighted distance along the straight line from the higher charge's minimum (x = 0) to the lower's (x = 1). A charge's relaxation energy is its energy at the other's structure above its own minimum. Its phonon energy is from the cell's curvature along Q about that minimum, and its Huang–Rhys factor counts the phonons in its relaxation. A barrier on the curves is the least classical energy at which the two states meet, with the carrier at its band's edge. Tunnelling or a crossing off the line can make a real activation energy far lower, and a repulsive centre's field adds to it. Marcus's is (released − λ)²/4λ, for the mean relaxation energy λ, where the two are within twofold. A capture is inverted if it releases more than the final charge's relaxation energy. Light's energies are vertical ones, between the level and that band's edge. They're given where they lie in the gap and both charges keep the carrier on the defect, and don't show that it glows. A width is at half height, for a Gaussian. It takes one vibration along the line for all those in the cell, and so is narrower than they would give wherever soft and stiff ones both take part. A cross-section is for direct capture by many phonons alone, into one final structure, and is the coefficient over √(3kT/m), with the density-of-states mass. It leaves out capture through excited or hydrogen-like states, other vibrations, Auger capture and light, so a real one can be far larger. The carrier is taken to be in its band, though many oxides trap holes by themselves. A host's atom between the sites, with an empty site beside it, has sometimes just swung aside by about 1 Å, with its bonds whole. A small v is a vacancy.", "notes_with_values_in_HSE06_unless_they_name_another_method": ["Some of these results are doubtful; see the notes after them."], "band_gap_eV": {"HSE06": 3.02, "DD-r²SCAN": 4.08, "HISS": 4.04, "r²SCAN": 1.79}, "level_above_valence_band_eV": {"HSE06": 0.76, "DD-r²SCAN": 1.28, "HISS": 1.22, "r²SCAN": -0.13}, "distance_between_the_minima_u½Å": {"HSE06": 3.12, "DD-r²SCAN": 3.17, "HISS": 3.27, "r²SCAN": 2.64}, "longest_move_of_an_atom_Å": {"HSE06": 0.13, "DD-r²SCAN": 0.13, "HISS": 0.14, "r²SCAN": 0.12}, "part_of_each_relaxation_energy_from_ions_beyond_the_cell_eV": 0.26, "states": [{"charge": 1, "net_spin_μB": 1, "structure_in_HSE06": "One O lies 0.70 Å from a 4-fold site of O, with 1 O at 1.30 Å and 2 In at 2.27 Å. Of the host's other atoms, these have drawn apart: O–In from 2.21 to 2.99 Å.", "relaxation_is_a_rough_one_from_an_extended_curve_in": "HSE06, DD-r²SCAN and r²SCAN", "relaxation_energy_eV": {"HSE06": 1.2, "DD-r²SCAN": 1.34, "HISS": 1.43, "r²SCAN": 0.83}, "phonon_energy_meV": {"HSE06": 30, "DD-r²SCAN": 31, "HISS": 31, "r²SCAN": 22}, "Huang_Rhys_factor": {"HSE06": 35.0, "DD-r²SCAN": 38.0, "HISS": 41.0, "r²SCAN": 29.0}}, {"charge": 0, "net_spin_μB": 0, "structure_in_HSE06": "One O lies 0.74 Å from a 4-fold site of O, with 1 O at 1.42 Å, 1 Ga at 1.90 Å and 1 In at 2.17 Å.", "relaxation_energy_eV": {"HSE06": 1.5, "DD-r²SCAN": 1.58, "HISS": 1.66, "r²SCAN": 1.13}, "phonon_energy_meV": {"HSE06": 33, "DD-r²SCAN": 34, "HISS": 34, "r²SCAN": 33}, "Huang_Rhys_factor": {"HSE06": 41.0, "DD-r²SCAN": 43.0, "HISS": 45.0, "r²SCAN": 30.0}}], "electron_capture": {"reaction": "O_i(+1) + e⁻ → O_i(0)", "centre": "attractive", "energy_released_eV": {"HSE06": 2.26, "DD-r²SCAN": 2.8, "HISS": 2.83, "r²SCAN": 1.93}, "barrier_rests_on_an_extended_curve_in": "r²SCAN", "barrier_on_the_curves_eV": {"HSE06": 0.09}, "Marcus's_barrier_eV": {"HSE06": 0.15, "DD-r²SCAN": 0.31, "HISS": 0.27, "r²SCAN": 0.23}, "emitted_light_eV": {"HSE06": 0.76, "DD-r²SCAN": 1.22, "HISS": 1.17, "r²SCAN": 0.79}, "its_width_at_0_K_eV": {"HSE06": 0.58, "DD-r²SCAN": 0.59, "HISS": 0.6, "r²SCAN": 0.57}, "doubts_on_the_cross_section": "The coupling along the line is very weak, as it is where symmetry forbids it, so other vibrations, or a band just past the edge, may carry the capture. An attractive centre often captures much faster through its hydrogen-like states.", "direct_multiphonon_cross_section_at_300_K_cm²": {"HSE06": 4.1e-20, "DD-r²SCAN": 2e-21, "HISS": 3.4e-21, "r²SCAN": 3.1e-20}, "its_range_among_the_hybrids_in_decades": 1.3, "in_HSE06": {"coupling_eV_per_u½Å": 0.0004, "coupling_taken_at": "O_i(+1)", "Sommerfeld_factor_at_300_K": 6.9, "coefficient_at_300_K_cm³_per_s": 9.5e-13, "cross_section_cm²": {"150 K": 2.8e-20, "450 K": 5.3e-20}, "its_activation_energy_near_300_K_eV": 0.02}}, "hole_capture": {"reaction": "O_i(0) + h⁺ → O_i(+1)", "centre": "neutral", "energy_released_eV": {"HSE06": 0.76, "DD-r²SCAN": 1.28, "HISS": 1.22, "r²SCAN": -0.13}, "barrier_rests_on_an_extended_curve_in": "HSE06, DD-r²SCAN and r²SCAN", "barrier_on_the_curves_eV": {"HSE06": 0.05, "DD-r²SCAN": 0.0, "HISS": 0.01}, "Marcus's_barrier_eV": {"HSE06": 0.06, "DD-r²SCAN": 0.01, "HISS": 0.02, "r²SCAN": 0.32}, "absorbed_light_that_frees_the_carrier_eV": {"HSE06": 2.26, "DD-r²SCAN": 2.87, "HISS": 2.88, "r²SCAN": 1.0}, "doubts_on_the_cross_section": "The coupling along the line is very weak, as it is where symmetry forbids it, so other vibrations, or a band just past the edge, may carry the capture.", "direct_multiphonon_cross_section_at_300_K_cm²": {"HSE06": 6.5e-17, "DD-r²SCAN": 3.9e-16, "HISS": 3e-16, "r²SCAN": 2.6e-21}, "its_range_among_the_hybrids_in_decades": 0.8, "in_HSE06": {"coupling_eV_per_u½Å": 0.0035, "coupling_taken_at": "O_i(+1)", "Sommerfeld_factor_at_300_K": 1.0, "coefficient_at_300_K_cm³_per_s": 5.3e-10, "cross_section_cm²": {"150 K": 5.6e-17, "450 K": 6.8e-17}, "its_activation_energy_near_300_K_eV": 0.01}}, "agreement_between_methods": {"the_level_lies": {"in the gap's lower half": "HSE06, DD-r²SCAN and HISS", "outside the gap": "r²SCAN"}, "the_lower_barrier_on_the_curves_is": {"neither, within 0.05 eV or both too high": "HSE06", "the hole's": "DD-r²SCAN and HISS", "the electron's": "r²SCAN"}, "the_electron's_capture_is": {"inverted": "HSE06, DD-r²SCAN, HISS and r²SCAN"}, "the_hole's_capture_is": {"not inverted": "HSE06, DD-r²SCAN, HISS and r²SCAN"}, "range_of_λ_among_the_hybrids_as_percent_of_its_mean": 13}, "atoms_in_HSE06": {"orbital_that_takes_the_carrier": "By Löwdin's projections at x = 0.5 and one k-point, which can make like atoms differ, it has 43% on O2 (mostly p) and 35% on O1 (mostly p), and 1% on the half of the atoms that is furthest from the defect.", "bonds_and_near_distances_that_change_most_Å_from_+1_to_0": ["In2–O1 2.274 → 2.107", "In1–O1 2.268 → 2.106", "In3–O2 2.315 → 2.169", "Ga1–O2 2.040 → 1.898", "O2–O1 1.297 → 1.417", "Zn1–O6 2.377 → 2.314"], "columns": "atom | place at x = 0, in Å from the defect's middle | move to x = 1, in Å | moments at x = 0 and 1, in μB | Bader charges likewise", "nearest_atoms": ["O1 | 0.00 0.00 0.00 | -0.01 -0.01 -0.10 | 0.41 0.00 | -0.42 -0.71", "O2 | -1.06 -0.61 0.43 | -0.07 -0.04 0.03 | 0.47 0.00 | -0.40 -0.72", "In1 | 1.20 -1.33 -1.39 | -0.04 0.03 0.12 | 0.01 0.00 | 1.98 1.99", "In2 | -0.56 1.72 -1.38 | 0.00 -0.05 0.12 | 0.01 0.00 | 1.98 1.99", "Ga1 | -0.67 -0.38 2.42 | -0.02 -0.01 -0.13 | 0.01 0.00 | 2.00 2.01", "O3 | 1.12 0.65 -2.29 | 0.04 0.02 -0.01 | 0.00 0.00 | -1.32 -1.33", "O4 | 2.69 -0.38 -0.14 | 0.06 0.02 0.02 | 0.02 0.00 | -1.29 -1.31", "O5 | 1.01 2.52 -0.12 | 0.05 0.04 0.03 | 0.02 0.00 | -1.29 -1.31", "O6 | 0.95 -1.31 2.25 | 0.02 -0.01 0.01 | 0.00 0.00 | -1.33 -1.33", "O7 | -0.66 1.48 2.26 | 0.00 0.02 0.01 | 0.00 0.00 | -1.33 -1.33", "In3 | -2.39 -1.38 -1.30 | 0.04 0.02 0.11 | 0.01 0.00 | 1.98 1.99", "Zn1 | 1.11 -1.32 4.62 | -0.02 0.01 -0.05 | 0.00 0.00 | 1.35 1.36"]}, "curves_in_HSE06": {"columns": "x | Q in u½Å | the cell's energy in eV above its own minimum, of O_i(+1) | of O_i(0). Brackets mark a point that the curve leaves out, as one charge's electrons are changing their state there or before it, and a dash one that wasn't obtained.", "points": ["-1.52 | -4.73 | 2.603 | (6.383)", "-1.12 | -3.50 | 1.404 | (4.973)", "-0.74 | -2.31 | 0.606 | 3.601", "-0.37 | -1.15 | 0.148 | 2.288", "0.00 | 0.00 | 0.000 | 1.239", "0.25 | 0.78 | 0.065 | 0.704", "0.50 | 1.56 | 0.251 | 0.317", "0.75 | 2.34 | 0.537 | 0.080", "1.00 | 3.12 | (0.820) | 0.000", "1.33 | 4.15 | (1.002) | 0.145", "1.67 | 5.22 | – | 0.606", "2.02 | 6.29 | – | 1.406", "2.37 | 7.40 | – | 2.606"]}, "host_crystal": {"primitive_cell_Å": ["6.6346 0.0248 0.0275", "-1.6479 2.8543 0.0000", "1.6985 0.9806 8.6074"], "supercell_matrix": [[-2, -3, 1], [0, 3, -1], [-1, -3, -1]], "nearest_image_Å": 13.2, "means_over_directions_in_r²SCAN": {"optical_permittivity": 4.05, "static_permittivity": 11.9, "mean_longitudinal_optical_phonon_meV": 70}, "masses_of_one_band_and_valley_in_HSE06": {"electron": {"density_of_states": 0.25, "harmonic_mean": 0.25}, "hole": {"density_of_states": 2.1, "harmonic_mean": 1.7}}}, "notes_on_the_results": {"notes_with_values_in_HSE06_unless_they_name_another_method": ["In r²SCAN the level lies outside the gap, so one of the two charges would give up its carrier to a band."]}, "run_times": ["HSE06 relaxation and search for lower electronic states in our DFT code, 3 runs (169 atoms): 22 to 30 s each on one H200.", "HSE06 in our DFT code: both charges' relaxations, the points of both curves, and the searches for lower electronic states (169 atoms): 194 s on one H200.", "HSE06 relaxation of the perfect supercell, and band edges in the primitive cell, in our DFT code (168 atoms): 20 s on one H200.", "HSE06 electron–phonon couplings with the band edges in our DFT code (169 atoms): 114 s on one H200.", "DD-r²SCAN in our DFT code: both charges' relaxations, the points of both curves, and the searches for lower electronic states (169 atoms): 259 s on one H200.", "DD-r²SCAN relaxation of the perfect supercell, and band edges in the primitive cell, in our DFT code (168 atoms): 27 s on one H200.", "HISS in our DFT code: both charges' relaxations, the points of both curves, and the searches for lower electronic states (169 atoms): 259 s on one H200.", "HISS relaxation of the perfect supercell, and band edges in the primitive cell, in our DFT code (168 atoms): 41 s on one H200.", "r²SCAN in our DFT code: both charges' relaxations, the points of both curves, and the searches for lower electronic states (169 atoms): 1,220 s on 32 vCPUs (Intel Xeon).", "r²SCAN relaxation of the perfect supercell, and band edges in the primitive cell, in our DFT code (168 atoms): 18 s on 32 vCPUs (AMD EPYC)."]}